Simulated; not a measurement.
{"formula": "LaCeSe2F2", "space_group": "P4mm", "property": "band gap", "method": {"name": "HSE06, without phonons or spin–orbit coupling", "program": "dft", "known_error": "We have no test on such magnets, and in our tests on 44 magnetic insulators of 3d metals HSE06 missed the measured gap by 0.7 eV on average."}, "notes": ["The remaining notes are on the crystal's structure and ground state.", "r²SCAN leaves the 4f electron of trivalent Ce at the Fermi level, which can make an insulator a metal. A partly filled 4f shell has several states in r²SCAN, and a calculation can end in one that is up to 0.1 eV per atom above the lowest.", "r²SCAN can choose the wrong magnetic order, or give one to a crystal that really has none."], "caution": "The crystal's structure or ground state is in some doubt; see the notes after the results.", "values": {"band_gap_eV": 1.88, "gap_type": "direct", "valence_top_at": "Γ", "conduction_bottom_at": "Γ", "least_direct_gap_eV": 1.88}, "structure": {"cell": {"a": 4.127, "c": 7.169}, "sites": [["La", "1a", 0, 0, 0], ["Ce", "1b", 0.5, 0.5, 0.4367], ["Se", "1a", 0, 0, 0.5643], ["Se", "1b", 0.5, 0.5, 0.8654], ["F", "2c", 0.5, 0, 0.2176]], "relaxed_in": "r²SCAN", "starting_structure": "a calculated one from the Open Quantum Materials Database"}, "ground_state": {"method": "r²SCAN", "program": "dft", "energy_above_hull_meV_per_atom": 4, "band_gap_eV": 0.61, "magnetic_order": "ferromagnetic", "kind_of_order_is_decided_in_this_method": false}, "notes_on_the_results": {"notes": ["Both edges belong to the majority spin.", "The remaining notes are on the crystal's structure and ground state.", "The magnetic order is undecided, since the lowest states are too close to rank with confidence."]}, "run_times": {"this_property": ["HSE06 single point with band energies (6 atoms, 75 k-points, bands at 5 k-points, spin-polarised): 2.1 min on 16 vCPUs (Intel Xeon)."]}}